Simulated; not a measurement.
{"series": "Adatoms on Ru(0001) with W in a quarter of its top layer", "what_changes": "the adatom", "about": "These values are gathered from the members' own records, and the series may have further members that aren't given here. A pair of members is compared in the methods that have both. The methods disagree on it if two put it in opposite orders, each by more than any stated margin, and it's otherwise too close to tell if one is within that margin. Signs are counted likewise. A percentage is null where the mean size is within the margin. Agreement between methods doesn't show that they're right.", "quantities": [{"quantity": "barrier for hopping, in the easiest direction, in eV", "methods_and_checks": ["Plane-wave PAW in the DFT code. Sites and paths were searched on a learned potential that was corrected to each member's first method, and were converged in every semilocal one, while any hybrid's values are single points. A barrier for hopping is the highest saddle on the lowest route that was found from the adatom's lowest site to a copy of it, less that site's energy. On flat faces, mostly of metals, r²SCAN+rVV10's barriers have a median error of 26% against 87 measurements, which misses our mark of 20%. No strained, capped, alloyed or partly covered metal was among them."], "members": [{"member": "Co", "r²SCAN+rVV10": 0.267, "PBEsol": 0.308, "RPBE": 0.25}, {"member": "Cu", "r²SCAN+rVV10": 0.159, "PBEsol": 0.163, "RPBE": 0.128}, {"member": "Mo", "r²SCAN+rVV10": 0.922, "PBEsol": 0.931, "RPBE": 0.828}, {"member": "Ru", "note": "Its own record lists a doubt.", "r²SCAN+rVV10": 0.524, "PBEsol": 0.638, "RPBE": 0.653}, {"member": "W", "r²SCAN+rVV10": 1.084, "PBEsol": 1.082, "RPBE": 0.983}], "agreement": {"margin": 0.02, "all methods": {"on_each_member's_sign": {"agree": 5, "disagree": 0}, "on_each_pair's_order": {"agree": 10, "disagree": 0}}, "PBEsol against r²SCAN+rVV10": {"on_each_member's_sign": {"agree": 5, "disagree": 0}, "on_each_pair's_order": {"agree": 10, "disagree": 0}, "mean_difference": 0.0332, "mean_absolute_difference_as_percent_of_the_mean_size": 5.8, "mean_absolute_difference_in_changes_between_members_as_percent_of_their_mean_size": 10.7}, "RPBE against r²SCAN+rVV10": {"on_each_member's_sign": {"agree": 5, "disagree": 0}, "on_each_pair's_order": {"agree": 10, "disagree": 0}, "mean_difference": -0.0228, "mean_absolute_difference_as_percent_of_the_mean_size": 12.6, "mean_absolute_difference_in_changes_between_members_as_percent_of_their_mean_size": 21.4}}}, {"quantity": "adsorption energy, in eV", "methods_and_checks": ["Plane-wave PAW in the DFT code. Sites and paths were searched on a learned potential that was corrected to each member's first method, and were converged in every semilocal one, while any hybrid's values are single points. An adsorption energy is from the clean slab and the free atom, and is negative where the atom binds. Against 26 measured adsorption energies of metal atoms, nearly all on metals, r²SCAN+rVV10's median error is 26% (0.53 eV; always guessing the measured median gives 15%), and it binds too strongly in 21. That misses our mark of 10%."], "members": [{"member": "Co", "r²SCAN+rVV10": -4.195, "PBEsol": -4.913, "RPBE": -3.684}, {"member": "Cu", "r²SCAN+rVV10": -3.771, "PBEsol": -3.733, "RPBE": -2.913}, {"member": "Mo", "r²SCAN+rVV10": -5.209, "PBEsol": -6.264, "RPBE": -4.931}, {"member": "Ru", "note": "Its own record lists a doubt.", "r²SCAN+rVV10": -5.53, "PBEsol": -6.522, "RPBE": -5.091}, {"member": "W", "r²SCAN+rVV10": -7.015, "PBEsol": -7.835, "RPBE": -6.471}], "agreement": {"margin": 0.02, "all methods": {"on_each_member's_sign": {"agree": 5, "disagree": 0}, "on_each_pair's_order": {"agree": 10, "disagree": 0}}, "PBEsol against r²SCAN+rVV10": {"on_each_member's_sign": {"agree": 5, "disagree": 0}, "on_each_pair's_order": {"agree": 10, "disagree": 0}, "mean_difference": -0.709, "mean_absolute_difference_as_percent_of_the_mean_size": 14.1, "mean_absolute_difference_in_changes_between_members_as_percent_of_their_mean_size": 31.4}, "RPBE against r²SCAN+rVV10": {"on_each_member's_sign": {"agree": 5, "disagree": 0}, "on_each_pair's_order": {"agree": 10, "disagree": 0}, "mean_difference": 0.526, "mean_absolute_difference_as_percent_of_the_mean_size": 10.2, "mean_absolute_difference_in_changes_between_members_as_percent_of_their_mean_size": 16.2}}}]}